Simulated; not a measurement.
{"formula": "Y3Rh8Cu", "space_group": "R3m", "property": "relaxed structure and formation energy", "method": {"name": "r²SCAN", "program": "dft", "known_error": "On alloys and other crystals with few anions or none in our tests, it missed measured formation enthalpies by 0.05 eV per atom and volumes by 1.5% on average. Its competing phases and elements may have used any of our builds. Put on one zero, their energies agreed within 0.13 meV per atom in nine of ten, but about one magnetic run in fifty ended in another state."}, "notes": ["A learned potential took the relaxation's first steps, and DFT finished it. No distortion of lower symmetry was looked for, except any that an order of spins or orbitals brings, so the crystal may be unstable against one.", "The hull is built from a list of measured and predicted phases of these elements, in the same method. Most of those were relaxed by a learned potential and then loosely by DFT, which in a few left the potential's cell as it was.", "In our tests the cohesive energies of 22 transition metals missed by 0.4 eV per atom on average, and a compound carries its elements' errors in proportion.", "The states at the Fermi level are averaged over about 0.1 eV.", "A label such as Y1 counts that element's sites, in the structure's order.", "The formation energy is relative to hcp Y (ferromagnetic in r²SCAN, unlike the real metal; the moments lower that metal by about 40 meV per Y atom), fcc Rh and fcc Cu.", "Our list of phases has no other structure of this formula, so none was compared."], "structure": {"cell": {"a": 5.246, "c": 25.623}, "sites": [["Y", "3a", 0, 0, 0], ["Y", "3a", 0, 0, 0.1302], ["Y", "3a", 0, 0, 0.5168], ["Rh", "3a", 0, 0, 0.3176], ["Rh", "3a", 0, 0, 0.8179], ["Rh", "9b", 0.1669, 0.8331, 0.4006], ["Rh", "9b", 0.167, 0.833, 0.9022], ["Cu", "3a", 0, 0, 0.6434]], "relaxed_in": "r²SCAN", "before_relaxation": {"source": "a calculated one from the Alexandria database", "space_group": "R3m", "cell": {"a": 5.29, "c": 25.985}, "sites": [["Y", "3a", 0, 0, 0], ["Y", "3a", 0, 0, 0.1303], ["Y", "3a", 0, 0, 0.5162], ["Rh", "3a", 0, 0, 0.3178], ["Rh", "3a", 0, 0, 0.8181], ["Rh", "9b", 0.1668, 0.8332, 0.4009], ["Rh", "9b", 0.1672, 0.8328, 0.9022], ["Cu", "3a", 0, 0, 0.6419]]}}, "values": {"formation_energy_eV_per_atom": -0.535, "energy_above_hull_meV_per_atom": 58, "cohesive_energy_eV_per_atom": 5.52, "band_gap_eV": 0.0, "states_at_fermi_level_per_eV_per_atom": 0.65, "unenhanced_sommerfeld_coefficient_mJ_per_K2_per_mol_of_atoms": 1.52, "density_g_per_cm3": 9.41, "volume_Å3_per_atom": 16.96, "magnetic_order": "none", "dimensions_of_bonding": 3, "is_polar": true, "nearest_neighbours_Å": {"Rh–Rh": 2.59, "Rh–Cu": 2.77, "Y–Rh": 2.93}, "neighbours": {"Y1": "12 Rh (3 at 2.93, 3 at 3.06 and 6 at 3.14 Å), 3 Cu at 3.09 Å and 1 Y at 3.34 Å", "Y2": "12 Rh (9 at 3.08 and 3 at 3.09 Å) and 4 Y (3 at 3.32 and 1 at 3.34 Å)", "Y3": "12 Rh (6 at 2.94, 3 at 3.14 and 3 at 3.34 Å), 1 Cu at 3.24 Å and 3 Y at 3.32 Å", "Rh1": "6 Rh (3 at 2.59 and 3 at 2.61 Å), 3 Cu at 3.03 Å and 3 Y at 3.06 Å [distorted icosahedron]", "Rh2": "6 Rh (3 at 2.63 and 3 at 2.64 Å) and 6 Y (3 at 3.08 and 3 at 3.14 Å) [icosahedron]", "Rh3": "6 Rh (1 at 2.61, 2 at 2.62 and 3 at 2.63 Å), 1 Cu at 2.77 Å and 5 Y (2 at 3.08, 2 at 3.14 and 1 at 3.34 Å) [icosahedron]", "Rh4": "6 Rh at 2.59 to 2.64 Å, 4 Y (1 at 2.93, 2 at 2.94 and 1 at 3.09 Å) and 2 Cu at 3.24 Å [icosahedron]", "Cu": "12 Rh (3 at 2.77, 3 at 3.03 and 6 at 3.24 Å) and 4 Y (3 at 3.09 and 1 at 3.24 Å)"}, "lowest_mixture_of_other_formulas": [{"formula": "YRh3", "space_group": "P6_3/mmc", "share_of_atoms": 0.667, "formation_energy_eV_per_atom": -0.598, "structure_is_from": "the Materials Project"}, {"formula": "YRh2", "space_group": "Fd-3m", "share_of_atoms": 0.25, "formation_energy_eV_per_atom": -0.774, "structure_is_from": "the Materials Project"}, {"formula": "Cu", "share_of_atoms": 0.083}], "energy_above_that_mixture_meV_per_atom": 58}, "notes_on_the_results": {"notes": ["No lower state came from starting with parallel or opposed spins."]}, "run_times": {"relaxation_and_ground_state": ["The learned potential PET-MAD, first guess at the structure, which DFT may not use (12 atoms): 13 s on 4 vCPUs (AMD EPYC).", "r²SCAN single point, 10 runs (12 atoms): from 24 s (196 k-points, light settings) to 62 s (500 k-points) on 4 vCPUs (Intel Xeon), summing to 7.6 min.", "r²SCAN single point, 2 runs (12 atoms, 196 k-points, spin-polarised, light settings): 16 to 69 s each on 16 vCPUs.", "r²SCAN relaxation, 2 runs (12 atoms): 9 s (196 k-points, 5 steps) and 32 s (500 k-points, 4 steps) on 16 vCPUs.", "r²SCAN single point with band energies (12 atoms, 256 k-points, bands at 150 k-points): 26 s on 16 vCPUs (Intel Xeon).", "Together these used 72 vCPU-minutes."]}}